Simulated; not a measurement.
{"formula": "Cd3BeS4", "space_group": "I-42m", "property": "point defect", "of": {"defect": "S on Cd's site", "site": ["Cd", "2a", 0, 0, 0]}, "method": {"name": "DD-RSH-CAM supercell at one k-point, with the atoms held where r²SCAN left them after a search in PBEsol, and corrected for its size", "program": "VASP 6.6.1, with our DFT code for the band gap and the permittivities, and pydefect 0.10.1 for the correction"}, "notes": ["Only the nearest neighbours are listed, so longer bonds may be left out.", "The remaining notes are on the crystal's structure and ground state.", "The gap in r²SCAN is typically 20 to 30% too narrow, by our tests."], "caution": "Some of these results are doubtful; see the notes after them.", "structure": {"cell": {"a": 5.634, "c": 11.119}, "sites": [["Cd", "2a", 0, 0, 0], ["Cd", "4d", 0, 0.5, 0.25], ["Be", "2b", 0, 0, 0.5], ["S", "8i", 0.2186, 0.2186, 0.3887]], "relaxed_in": "r²SCAN", "starting_structure": "a calculated one from the Alexandria database"}, "values": {"host_band_gap_eV": 3.25, "stable_charges": null, "transition_levels": [{"charges": "+4/+3", "above_valence_band_eV": 0.0, "below_conduction_band_eV": 3.25}, {"charges": "+3/+1", "above_valence_band_eV": null, "below_conduction_band_eV": null}, {"charges": "+1/0", "above_valence_band_eV": 1.02, "below_conduction_band_eV": 2.23}, {"charges": "0/-1", "above_valence_band_eV": 2.22, "below_conduction_band_eV": 1.03}, {"charges": "-1/-2", "above_valence_band_eV": 2.44, "below_conduction_band_eV": 0.81}]}, "ground_state": {"method": "r²SCAN", "program": "our DFT code", "energy_above_hull_meV_per_atom": 32, "magnetic_order": "none"}, "notes_on_the_results": {"notes": ["Charges from +4 to −2 were calculated, in a supercell of 48 atoms whose images lie 10.5 Å apart. There, at one mean-value k-point, away from Γ, VASP relaxed 26 defect structures with PBEsol, and then, with r²SCAN, the best at each charge that the defect held. A relaxation stops, often at its first step in the second functional, once it is predicted to gain under 4 meV more in the first or 8 meV in the second, and that gain is counted. One that runs out of steps may have up to 50 meV left. The size correction (after Kumagai and Oba) uses a static permittivity of 8.9 to 9.2 by axis. Of two sites it is on the one that is lowest at a charge of +4, by 0.02 eV in PBEsol. Its other charges were started only there, and on another site its levels may differ.", "VASP then ran DD-RSH-CAM on seven of the defect's structures and on the perfect cell, with the atoms held. Those are the states that were stable in r²SCAN or might become so, and the hybrid hasn't tested any other charge. The valence-band top is the perfect cell's highest level, moved by r²SCAN's step from its k-point to the true top, and the gap of 3.2 eV is DD-RSH-CAM's by our DFT code. DD-RSH-CAM's share of exact exchange falls from 100% at short range to 18% at long range, which is the inverse of the crystal's electronic permittivity, and is half way between at 0.4 Å.", "At a charge of +2 it was run only without spin, between two states that have spin. So a lower state there may have been missed, and the level that skips it isn't settled.", "As the Fermi level rises through the gap, the defect's charge seems to go from +4 to +3, then +1, then 0, then −1, then −2. (+4/+3) lies 0.00 eV above the valence-band top and 3.25 eV below the conduction-band bottom. (+3/+1) isn't settled, and came out 0.82 eV above the valence-band top and 2.43 eV below the conduction-band bottom. It takes more than one electron at once (negative U), and there the charge +2 lies 0.30 eV higher. (+1/0) lies 1.02 eV above the valence-band top and 2.23 eV below the conduction-band bottom. (0/−1) lies 2.22 eV above the valence-band top and 1.03 eV below the conduction-band bottom. (−1/−2) lies 2.44 eV above the valence-band top and 0.81 eV below the conduction-band bottom.", "Counting from the valence-band top, the study from r²SCAN's energies, in HSE06's gap of 2.7 eV, has (+3/+1) at 0.30 eV; (+1/0) at 0.68 eV; (0/−1) at 1.87 eV; (−1/−2) at 2.01 eV. That puts (+3/+1) 2.41 eV, (+1/0) 2.03 eV, (0/−1) 0.83 eV and (−1/−2) 0.70 eV below HSE06's conduction-band bottom.", "At a charge of +4, it has 3 S at 1.99 to 2.19 Å, where Cd had 4 S at 2.56 Å (of which 1 S is now 3.49 Å away), and 3 S atoms have moved 0.7 to 0.8 Å off their sites, and two S have formed a bond of 2.10 Å. At a charge of +3, with one unpaired electron and 80% of the atoms' spin on two S, it has 2 S at 2.08 Å, where Cd had 4 S at 2.56 Å (of which 2 S are now 3.02 to 3.55 Å away), and lies 0.4 Å off the site, and 2 S atoms have moved 0.7 to 0.8 Å off their sites, and two S have formed a bond of 2.10 Å. At a charge of +1, with one unpaired electron and 83% of the atoms' spin on three S, it has 2 S at 2.11 Å, where Cd had 4 S at 2.56 Å (of which 2 S are now 3.03 Å away), and lies 0.5 Å off the site. At a charge of 0, it has 3 S at 2.10 to 2.61 Å, where Cd had 4 S at 2.56 Å (of which 1 S is now 3.36 Å away), and lies 0.8 Å off the site. At a charge of −1, with one unpaired electron and 61% of the atoms' spin on one S, it has 1 S at 2.05 Å, where Cd had 4 S at 2.56 Å (of which 3 S are now 2.86 to 3.42 Å away), and lies 1.0 Å off the site.", "At a charge of +2, DD-RSH-CAM leaves a force of 0.7 eV/Å, net of any in the perfect cell, on an atom of a localised state that misses being stable by 0.30 eV, so that state might gain up to some tenths of an eV by relaxing.", "That near the valence-band top, and at so high a charge, (+4/+3) may not lie in the gap at all, given the error of the correction for the cell's size.", "The charge −1 is stable by only 0.11 eV, which is within this method's error, so it may not be stable at all."], "on_the_method": {"known_error": "This sort of defect wasn't checked systematically, but donors' levels deeper than 0.1 eV were 0.4 eV from measured ones on average, and anion vacancies' 0.2 eV."}}, "run_times": {"this_property": ["Our DFT code, r²SCAN DFPT permittivity and Born charges with their ground state (8 atoms, 5×5×5 k-mesh, further k-points of its own for the field's response): 15 s on 16 vCPUs (AMD EPYC).", "Our DFT code, RPA@r²SCAN dielectric matrix at one q-point with its ground state (8 atoms, 4 k-points, 736 empty bands, 150 eV screening cutoff): 9 s on 16 vCPUs (AMD EPYC).", "Our DFT code, DD-RSH-CAM single point (8 atoms, 75 k-points): 22 s on 16 vCPUs (AMD EPYC).", "Our DFT code, DD-RSH-CAM's screened stand-in single point with band energies (8 atoms, 75 k-points, bands at 2 k-points): 50 s on 16 vCPUs (Intel Xeon).", "Our DFT code, r²SCAN single point (8 atoms, 75 k-points): 5 s on 4 vCPUs (AMD EPYC 9R45).", "Our DFT code, HSE06 single point with band energies (8 atoms, 75 k-points, bands at 2 k-points): 43 s on 16 vCPUs (Intel Xeon).", "Our DFT code, r²SCAN single point with band energies (8 atoms, 5×5×5 k-mesh, bands at 4 k-points): 8 s on 4 vCPUs (Intel Xeon Platinum 8175M).", "Our DFT code, r²SCAN DFPT Γ-point phonons, permittivity and Born charges with their ground state (8 atoms, 5×5×5 k-mesh, further k-points of its own for the field's response): 28 s on 16 vCPUs (AMD EPYC).", "pydefect, finite-size charge corrections, 33 runs: 2 to 3 s each on 4 vCPUs, summing to 81 s.", "Its runs, timed or not, include those on the perfect crystal, and the semilocal search for the defect's structures."]}}